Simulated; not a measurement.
{"series": "added HX (2.3 per nm², or 1/8 for each (1×1) cell of the unreconstructed face), on diamond(111), with one H on each top C atom", "what_changes": "the halogen X", "about": "These values are gathered from the members' own records, and the series may have further members that aren't given here. A pair of members is compared in the methods that have both. The methods disagree on it if two put it in opposite orders, each by more than any stated margin, and it's otherwise too close to tell if one is within that margin. Signs are counted likewise. A percentage is null where the mean size is within the margin. Agreement between methods doesn't show that they're right.", "quantities": [{"quantity": "the mean energy of HX(g) → HX(surface, split or whole), in eV", "methods_and_checks": ["r²SCAN+rVV10, on the lowest structures that a search on learned potentials and DFT's relaxations found. A mean or a change counts from the starting surface. RPBE, rev-vdW-DF2 and HSE06 are single points on the r²SCAN+rVV10 structures and lattice, and of those only rev-vdW-DF2 has dispersion. The cell keeps the untreated lattice, so a modified layer can be strained. Energies have no zero-point, thermal or spin–orbit terms, and none is a barrier. Against measurements, r²SCAN+rVV10 overbound atoms on metals by a mean 12% of their bonds (28% for halogens), where RPBE erred by 5%, and its shifts of levels were off by 38%. Both missed our marks. No binding energy was checked on a semiconductor."], "members": [{"member": "F", "note": "Back bonds broken in the cell: 1. Added atoms that lie beneath a neighbour, other than H on N, O or a halogen: 0. Still whole: 1 of the 2 HF. A whole HF that only dispersion holds didn't count, and would probably be lower.", "r²SCAN+rVV10": 1.11, "RPBE": 1.4, "rev-vdW-DF2": 1.15, "HSE06": 1.34}, {"member": "Cl", "note": "Back bonds broken in the cell: 1. Added atoms that lie beneath a neighbour, other than H on N, O or a halogen: 0. Still whole: 1 of the 2 HCl. A whole HCl that only dispersion holds didn't count, and would probably be lower.", "r²SCAN+rVV10": 1.23, "RPBE": 1.57, "rev-vdW-DF2": 1.22, "HSE06": 1.51}], "agreement": {"margin": 0.03, "all methods": {"on_each_member's_sign": {"agree": 2, "disagree": 0}, "on_each_pair's_order": {"agree": 1, "disagree": 0}}, "RPBE against r²SCAN+rVV10": {"on_each_member's_sign": {"agree": 2, "disagree": 0}, "on_each_pair's_order": {"agree": 1, "disagree": 0}, "mean_difference": 0.315, "mean_absolute_difference_as_percent_of_the_mean_size": 26.9, "mean_absolute_difference_in_changes_between_members_as_percent_of_their_mean_size": 41.7}, "rev-vdW-DF2 against r²SCAN+rVV10": {"on_each_member's_sign": {"agree": 2, "disagree": 0}, "on_each_pair's_order": {"agree": 1, "disagree": 0}, "mean_difference": 0.015, "mean_absolute_difference_as_percent_of_the_mean_size": 2.1, "mean_absolute_difference_in_changes_between_members_as_percent_of_their_mean_size": 41.7}, "HSE06 against r²SCAN+rVV10": {"on_each_member's_sign": {"agree": 2, "disagree": 0}, "on_each_pair's_order": {"agree": 1, "disagree": 0}, "mean_difference": 0.255, "mean_absolute_difference_as_percent_of_the_mean_size": 21.8, "mean_absolute_difference_in_changes_between_members_as_percent_of_their_mean_size": 41.7}}}, {"quantity": "the rise of the vacuum level over the slab's inside, in eV", "methods_and_checks": ["r²SCAN+rVV10, on the lowest structures that a search on learned potentials and DFT's relaxations found. A mean or a change counts from the starting surface. RPBE, rev-vdW-DF2 and HSE06 are single points on the r²SCAN+rVV10 structures and lattice, and of those only rev-vdW-DF2 has dispersion. The cell keeps the untreated lattice, so a modified layer can be strained. Energies have no zero-point, thermal or spin–orbit terms, and none is a barrier. Against measurements, r²SCAN+rVV10 overbound atoms on metals by a mean 12% of their bonds (28% for halogens), where RPBE erred by 5%, and its shifts of levels were off by 38%. Both missed our marks. No binding energy was checked on a semiconductor. A rebuilt layer's shift of levels depends on the structure that its search ended in, which all the methods share. In 76 such layers a second search moved it by a mean 22% (0.24 eV) in r²SCAN+rVV10, and by up to 2 eV, with a change of sign. It moved 78 plain overlayers' shifts by a mean 4%, and seven of those by 0.05 to 0.5 eV."], "members": [{"member": "F", "r²SCAN+rVV10": 0.9, "RPBE": 0.89, "rev-vdW-DF2": 0.87, "HSE06": 0.93}, {"member": "Cl", "RPBE": 0.98, "rev-vdW-DF2": 0.93, "HSE06": 1.0}]}, {"quantity": "the energy to take off CX₂(g), in eV", "methods_and_checks": ["r²SCAN+rVV10. Each value is one local removal from the lowest structure that a search found, with ligands from within 5 Å. What stays behind was only relaxed, so a value is an upper bound, and can jump by several eV between members with the atom that was within reach and how well its hole heals. All the methods share those structures, so their agreement doesn't make such a jump a trend in etching. None has been checked against a measurement. RPBE, rev-vdW-DF2 and HSE06 are single points on the r²SCAN+rVV10 structures and lattice, and of those only rev-vdW-DF2 has dispersion. The cell keeps the untreated lattice, so a modified layer can be strained. Energies have no zero-point, thermal or spin–orbit terms, and none is a barrier."], "members": [{"member": "F", "note": "Bonds cut: 3 C–C and 1 F–H. It had 1 of its 2 ligands, and took 1 from other atoms.", "RPBE": 5.43, "rev-vdW-DF2": 6.13, "HSE06": 5.97}, {"member": "Cl", "note": "Bonds cut: 3 C–C and 1 Cl–H. It had 1 of its 2 ligands, and took 1 from other atoms.", "RPBE": 5.54, "rev-vdW-DF2": 6.45, "HSE06": 6.24}]}]}